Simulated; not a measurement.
{"material": "amorphous SiO₂/largely crystalline HfO₂ with an oxide layer of 50% In and 50% Li", "family": "dipole layers between amorphous silica and largely crystalline hafnia", "design": {"dopant": "Li", "codopant": "In", "share": 50}, "added_cations_1e14_per_cm2": {"In": 3.63, "Li": 3.63}, "method": "Learned potentials made this structure. NEP89 quenched the two films, and PET-MAD relaxed them, and then, with every mass set to 25 u, melted the middle of the stack at 5000 K, held it at 3200 K for 4.5 ps, cooled it to 1400 K in 9 ps and then to 100 K, and relaxed it. r²SCAN at 500 eV (PAW, Γ point, dipole correction) then relaxed it for up to 12 steps, towards 0.12 eV/Å. Atoms tagged 0 stayed where the potentials put them, and those tagged 2 moved as one body. The undoped stacks' and crystalline oxides' values were calculated beforehand in the DFT code, with the same PAW files. A threshold shift is the vacuum step of a blank, which is the same stack with a layer of HfO₂, less this stack's.", "check_against_measurements": "This method missed its check: for six elements, differences between mean shifts were 0.32 V off, where 0.25 was allowed and predicting no change gives 0.44. That supports a large change's direction, and not its size. The other quantities are unchecked. No measured shift was compared for In. No measured shift was compared for Li.", "limits": "There is no silicon channel, gate metal or fixed charge, and the layer was put at the interface by hand. The potentials have no explicit long-range electrostatics. PET-MAD's energies favour large dipoles more than r²SCAN's do, so it probably exaggerates differences between layers. The slab's free faces can set its gap. The melt's height is fixed by an assumed volume for each oxide, which the added thickness mostly repeats.", "note": "This is one small glass. Its step scatters from glass to glass by 0.6 to 1.2 V, depending on the layer, so only the mean of many is a prediction. A state's shares are as the DFT code divides it among the atoms, and another division would give other shares.", "zero_of_the_shifts": "The blank only adds HfO₂ to HfO₂, which should shift nothing, yet its vacuum step lies 0.26 ± 0.05 V from that of the stack with no layer, for an unknown cause. So the zero of these shifts is unsure by about that much, and those from the blank were mostly more negative than the measured ones.", "threshold_shift_of_all_cells_V": {"mean": -0.662, "standard_error": 0.074, "cells": 127, "mean_from_the_stack_with_no_layer": -0.394}, "r2SCAN": {"vacuum_step_hafnia_less_silica_eV": -1.47, "slab_gap_eV": 3.396, "highest_filled_state_shares": {"O": 0.92, "Si": 0.05, "Hf": 0.0, "Li": 0.02, "In": 0.0}, "lowest_empty_state_shares": {"O": 0.55, "Si": 0.04, "Hf": 0.05, "Li": 0.02, "In": 0.34}, "threshold_shift_V": 0.18, "largest_force_left_eV_per_angstrom": 0.188, "dopants": {"In": {"effective_coordination_number": 4.94, "oxygen_bond_angstrom": 2.138, "share_of_its_oxygens_on_Si": 0.26, "share_of_its_oxygens_on_Hf": 0.79}, "Li": {"effective_coordination_number": 2.95, "oxygen_bond_angstrom": 1.94, "share_of_its_oxygens_on_Si": 0.85, "share_of_its_oxygens_on_Hf": 0.31}}, "Si_O_Si_bridges": 43, "oxygens_on_one_Si": 11, "O_O_bonds": 0}, "structure_from_the_learned_potentials": {"cell_angstrom": [10.5, 10.5, 28.0], "elements": "O Si O Si O O O Si Si Si Si O O O O O O O Si O O O O O O O O Si Si O O O Si Si Si Si O O O O O Si O Si Si O O Si O O O Si Si Si O O Si O O O O O O O O O O Si Si O O Si O O O Hf Hf O O O O Hf Hf O O Hf O O O Hf Hf O Hf O O O O O O Hf Hf Hf O Hf Hf O O O O O O O O O Hf Hf Hf O O O O Hf Hf O O O Hf O O Hf O Hf Hf O Hf O O O O Hf O O O O O O O Li In O In In Li Li O O O O In Li", "tags": "0001110010001000011100110010001011000011000011100001111111001111101111101221112211222212211111211122221112111111111222212222221111212121221222221111111111111111", "positions_angstrom": [[5.39, 8.342, 5.752], [2.246, 3.444, 5.836], [2.34, 6.485, 7.82], [5.924, 1.174, 13.167], [8.785, 5.221, 10.483], [7.541, 8.221, 9.118], [1.194, 2.421, 5.118], [0.856, 8.887, 6.334], [7.765, 4.091, 9.887], [4.861, 2.137, 6.45], [2.404, 6.354, 6.191], [0.125, 1.775, 7.443], [2.546, 10.443, 11.052], [1.341, 10.381, 5.897], [5.27, 7.155, 8.068], [6.27, 3.005, 6.462], [5.158, 4.375, 8.311], [3.825, 3.196, 10.453], [3.625, 3.135, 12.075], [1.353, 8.77, 12.722], [3.773, 2.955, 5.543], [7.704, 4.504, 8.346], [0.209, 0.795, 12.074], [4.677, 6.951, 14.509], [3.962, 6.274, 5.822], [1.108, 8.76, 7.932], [2.359, 7.98, 10.164], [6.443, 4.4, 7.315], [5.823, 9.786, 6.366], [7.312, 9.922, 5.777], [7.78, 10.494, 10.396], [1.628, 7.661, 5.596], [6.197, 6.777, 14.051], [7.337, 1.502, 10.671], [0.986, 2.712, 8.423], [5.941, 8.342, 8.923], [6.418, 5.698, 6.323], [5.719, 9.681, 7.994], [4.691, 2.165, 12.837], [3.778, 8.45, 12.373], [4.353, 1.982, 8.002], [0.433, 1.247, 5.94], [5.031, 0.62, 5.892], [8.786, 10.09, 6.329], [2.426, 8.878, 11.516], [5.266, 8.675, 10.345], [5.64, 10.208, 12.51], [1.553, 7.498, 8.833], [9.752, 8.802, 6.066], [9.444, 0.815, 5.478], [1.853, 4.984, 5.501], [0.056, 4.835, 12.992], [10.394, 5.155, 10.055], [5.339, 8.737, 11.97], [2.185, 2.344, 12.211], [3.561, 4.585, 12.728], [1.535, 1.235, 11.204], [5.919, 1.703, 9.857], [0.121, 3.906, 9.07], [8.699, 10.322, 7.945], [9.916, 9.04, 10.115], [6.274, 4.061, 10.476], [6.501, 5.246, 13.62], [0.355, 6.531, 9.392], [1.402, 1.79, 9.698], [2.088, 3.343, 7.435], [0.608, 4.83, 11.47], [8.618, 9.491, 9.376], [5.081, 3.144, 9.435], [8.401, 2.605, 10.136], [7.206, 1.755, 12.296], [5.295, 6.881, 6.466], [1.487, 0.611, 14.985], [7.819, 0.572, 22.878], [7.491, 9.322, 21.064], [4.895, 6.026, 18.744], [7.503, 0.863, 16.299], [0.65, 7.506, 19.18], [10.26, 0.577, 22.827], [4.962, 9.329, 20.868], [6.524, 9.575, 17.06], [10.492, 1.379, 14.015], [1.128, 4.072, 21.353], [2.568, 4.071, 22.88], [5.009, 7.577, 22.826], [8.964, 5.822, 22.453], [0.897, 4.04, 19.188], [7.819, 4.072, 22.882], [2.241, 2.322, 21.065], [10.129, 2.241, 18.691], [7.315, 7.558, 17.074], [10.156, 3.338, 13.607], [4.969, 2.118, 18.77], [6.211, 0.574, 19.337], [2.569, 0.571, 22.879], [9.02, 0.706, 17.966], [1.241, 9.419, 17.356], [0.898, 0.671, 19.239], [7.491, 2.324, 21.066], [3.713, 5.822, 22.454], [3.714, 9.321, 22.453], [6.378, 4.074, 21.354], [6.302, 2.191, 17.313], [10.038, 5.617, 18.724], [10.227, 9.468, 18.655], [2.241, 9.322, 21.065], [3.098, 5.444, 18.268], [6.33, 7.624, 19.133], [8.881, 3.819, 18.823], [3.757, 0.325, 18.61], [0.823, 2.346, 17.048], [5.806, 4.085, 19.188], [2.144, 7.37, 15.426], [3.015, 4.376, 15.623], [2.052, 4.035, 17.289], [1.127, 0.572, 21.354], [8.965, 2.323, 22.455], [10.26, 4.078, 22.823], [10.214, 2.33, 20.869], [8.477, 5.938, 17.529], [7.819, 7.572, 22.879], [1.128, 7.573, 21.351], [8.964, 9.322, 22.454], [2.568, 7.571, 22.877], [10.212, 9.332, 20.868], [10.212, 5.831, 20.868], [5.191, 9.432, 18.636], [3.606, 10.104, 16.03], [8.999, 0.6, 14.922], [3.102, 5.713, 14.296], [2.241, 5.821, 21.065], [2.339, 0.654, 17.114], [6.378, 7.572, 21.353], [3.923, 7.871, 18.354], [6.378, 0.572, 21.353], [9.135, 5.587, 13.203], [7.491, 5.822, 21.067], [10.26, 7.578, 22.824], [3.348, 2.539, 17.669], [3.714, 2.322, 22.455], [4.963, 2.328, 20.871], [5.009, 4.077, 22.826], [5.009, 0.574, 22.825], [4.962, 5.831, 20.87], [8.192, 3.081, 15.906], [6.35, 7.619, 12.575], [7.266, 7.402, 15.088], [7.813, 6.18, 11.961], [8.053, 4.095, 14.204], [1.119, 5.583, 13.897], [7.254, 4.139, 17.495], [2.472, 9.23, 14.576], [4.687, 0.484, 9.039], [10.227, 9.421, 11.817], [6.29, 1.074, 14.704], [0.688, 5.674, 17.071], [8.998, 8.438, 17.585], [5.961, 5.846, 17.094], [2.098, 7.408, 17.537], [0.391, 6.501, 15.351]]}, "structure_after_r2SCAN": {"cell_angstrom": [10.5, 10.5, 28.0], "elements": "O Si O Si O O O Si Si Si Si O O O O O O O Si O O O O O O O O Si Si O O O Si Si Si Si O O O O O Si O Si Si O O Si O O O Si Si Si O O Si O O O O O O O O O O Si Si O O Si O O O Hf Hf O O O O Hf Hf O O Hf O O O Hf Hf O Hf O O O O O O Hf Hf Hf O Hf Hf O O O O O O O O O Hf Hf Hf O O O O Hf Hf O O O Hf O O Hf O Hf Hf O Hf O O O O Hf O O O O O O O Li In O In In Li Li O O O O In Li", "tags": "0001110010001000011100110010001011000011000011100001111111001111101111101221112211222212211111211122221112111111111222212222221111212121221222221111111111111111", "positions_angstrom": [[5.39, 8.342, 5.752], [2.246, 3.444, 5.836], [2.34, 6.485, 7.82], [5.842, 1.21, 13.01], [8.775, 5.271, 10.446], [7.527, 8.26, 9.196], [1.194, 2.421, 5.118], [0.856, 8.887, 6.334], [7.748, 4.128, 9.89], [4.861, 2.137, 6.45], [2.404, 6.354, 6.191], [0.125, 1.775, 7.443], [2.45, 10.452, 11.043], [1.341, 10.381, 5.897], [5.27, 7.155, 8.068], [6.27, 3.005, 6.462], [5.158, 4.375, 8.311], [3.805, 3.106, 10.35], [3.597, 3.18, 11.955], [1.278, 8.676, 12.682], [3.773, 2.955, 5.543], [7.704, 4.504, 8.346], [0.223, 0.818, 12.216], [4.657, 6.925, 14.287], [3.962, 6.274, 5.822], [1.108, 8.76, 7.932], [2.363, 7.968, 10.158], [6.443, 4.4, 7.315], [5.823, 9.786, 6.366], [7.312, 9.922, 5.777], [7.852, 10.553, 10.428], [1.628, 7.661, 5.596], [6.162, 6.74, 13.774], [7.373, 1.553, 10.645], [0.986, 2.712, 8.423], [5.941, 8.342, 8.923], [6.418, 5.698, 6.323], [5.719, 9.681, 7.994], [4.683, 2.295, 12.79], [3.725, 8.592, 12.385], [4.353, 1.982, 8.002], [0.433, 1.247, 5.94], [5.031, 0.62, 5.892], [8.786, 10.09, 6.329], [2.327, 8.89, 11.491], [5.117, 8.678, 10.25], [5.569, 10.362, 12.156], [1.553, 7.498, 8.833], [9.752, 8.802, 6.066], [9.444, 0.815, 5.478], [1.853, 4.984, 5.501], [0.028, 4.725, 12.913], [10.386, 5.17, 10.017], [5.26, 8.826, 11.85], [2.186, 2.389, 12.188], [3.548, 4.689, 12.451], [1.468, 1.259, 11.252], [5.976, 1.694, 9.795], [0.121, 3.906, 9.07], [8.699, 10.322, 7.945], [9.926, 9.057, 10.144], [6.256, 4.033, 10.454], [6.478, 5.264, 13.206], [0.331, 6.55, 9.359], [1.325, 1.797, 9.73], [2.088, 3.343, 7.435], [0.613, 4.826, 11.41], [8.637, 9.522, 9.398], [5.083, 3.1, 9.373], [8.438, 2.669, 10.163], [7.186, 1.877, 12.279], [5.295, 6.881, 6.466], [1.744, 0.467, 14.852], [7.628, 0.443, 22.472], [7.3, 9.193, 20.658], [4.727, 5.9, 18.366], [7.378, 0.704, 16.073], [0.437, 7.364, 18.815], [10.069, 0.448, 22.421], [4.771, 9.199, 20.462], [6.399, 9.45, 16.692], [10.571, 1.398, 14.226], [0.937, 3.942, 20.947], [2.377, 3.941, 22.473], [4.818, 7.447, 22.42], [8.774, 5.693, 22.047], [0.738, 3.862, 18.751], [7.628, 3.942, 22.476], [2.05, 2.192, 20.659], [9.959, 2.151, 18.289], [7.154, 7.475, 16.768], [10.069, 3.224, 13.426], [4.8, 2.009, 18.412], [5.983, 0.414, 18.907], [2.378, 0.442, 22.473], [8.838, 0.58, 17.709], [1.04, 9.261, 17.004], [0.778, 0.58, 18.787], [7.3, 2.194, 20.66], [3.522, 5.692, 22.048], [3.523, 9.191, 22.047], [6.187, 3.944, 20.948], [6.149, 2.079, 16.961], [9.878, 5.474, 18.342], [10.025, 9.347, 18.28], [2.05, 9.193, 20.659], [2.937, 5.279, 17.862], [6.103, 7.539, 18.705], [8.702, 3.665, 18.385], [3.509, 0.297, 18.535], [0.57, 2.216, 16.472], [5.653, 3.969, 18.802], [2.124, 7.257, 15.187], [3.116, 4.19, 15.32], [1.907, 3.923, 16.831], [0.937, 0.443, 20.948], [8.774, 2.193, 22.049], [10.069, 3.948, 22.417], [10.023, 2.2, 20.463], [8.258, 5.851, 17.323], [7.628, 7.442, 22.472], [0.938, 7.443, 20.945], [8.773, 9.192, 22.048], [2.378, 7.441, 22.471], [10.022, 9.202, 20.461], [10.021, 5.702, 20.462], [4.839, 9.342, 18.101], [3.629, 9.751, 16.27], [9.03, 0.478, 14.837], [3.098, 5.644, 14.11], [2.05, 5.691, 20.658], [2.167, 0.512, 17.009], [6.187, 7.443, 20.947], [3.651, 7.693, 18.227], [6.187, 0.442, 20.946], [9.146, 5.532, 13.136], [7.3, 5.692, 20.661], [10.069, 7.448, 22.418], [3.105, 2.395, 17.361], [3.523, 2.192, 22.049], [4.772, 2.198, 20.464], [4.818, 3.947, 22.42], [4.819, 0.444, 22.419], [4.771, 5.701, 20.463], [7.989, 2.978, 15.486], [6.311, 7.743, 12.414], [7.266, 7.287, 14.801], [7.985, 6.361, 11.875], [7.894, 3.891, 13.707], [1.121, 5.356, 13.859], [7.066, 4.045, 17.053], [2.629, 9.102, 14.474], [4.676, 0.464, 9.066], [10.16, 9.492, 11.891], [6.146, 0.83, 14.499], [0.512, 5.544, 16.685], [8.871, 8.331, 17.164], [5.774, 5.748, 16.694], [1.91, 7.263, 17.258], [0.229, 6.514, 14.994]]}, "run_times": ["melt and quench of 2 cells with the learned potential PET-MAD, 64 runs (160 atoms): 4,083 to 8,524 s each on 4 vCPUs (AMD EPYC).", "r²SCAN relaxation, 127 runs (160 atoms): 105 to 904 s each on 16 vCPUs (AMD EPYC, Intel Xeon).", "HSE06 single point, 4 runs (160 atoms): 442 to 1,433 s each on 16 vCPUs (AMD EPYC, Intel Xeon)."]}